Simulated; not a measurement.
{"formula": "LaCrGeO5", "space_group": "Pbam", "property": "electric field gradients and quadrupole couplings", "method": {"name": "r²SCAN+U (U = 1 eV on Cr)", "program": "dft", "known_error": "In our tests on 74 crystals, none a known magnet or with a U, 83 quadrupole couplings lay typically 10% from the measured ones, but small ones can be far off, and in four salts with nearly degenerate d orbitals Fe's Mössbauer splittings were mostly 1.6 to 3 times too large."}, "notes": ["The gradients are for atoms at rest. Vzz is the tensor's principal value of largest size. A coupling is the size of eQVzz/h, for the isotope's tabulated quadrupole moment Q (Stone, IAEA, INDC(NDS)-0833, 2021). A site's number counts its element's sites in the structure's order.", "The gradients are those of the magnetic state, whose order, uneven filling of the orbitals or slight distortion can give a site a gradient or an asymmetry that the structure's symmetry forbids. Where it makes a site's atoms differ, the largest is given. An NQR line leaves out the hyperfine field of that order, which would split it.", "The remaining notes are on the crystal's structure and ground state.", "In our tests on oxides, the gap in r²SCAN with a U missed measured ones by 0.5 eV on average, and was about as often too wide as too narrow.", "r²SCAN+U can choose the wrong magnetic order, or give one to a crystal that really has none."], "caution": "Some of these results are doubtful; see the notes after them.", "structure": {"cell": {"a": 7.658, "b": 8.616, "c": 5.8}, "sites": [["La", "4g", 0.1476, 0.3249, 0], ["Cr", "4e", 0, 0, 0.2591], ["Ge", "4h", 0.1132, 0.6412, 0.5], ["O", "4f", 0, 0.5, 0.2949], ["O", "4g", 0.1573, 0.0499, 0], ["O", "4h", 0.168, 0.0729, 0.5], ["O", "8i", 0.0987, 0.7826, 0.2635]], "relaxed_in": "r²SCAN+U (U = 1 eV on Cr)", "starting_structure": "a guess, made by putting other elements into another crystal's structure, and relaxing or resizing it with learned potentials"}, "values": {"sites": {"La": {"Vzz_1e21_V_per_m2": -12.3, "asymmetry": 0.95, "Vzz_axis": "at 26° to its shortest bond (to O)", "isotope": "139La", "quadrupole_coupling_size_MHz": 61.1, "highest_NQR_line_MHz": 11.8}, "Cr": {"Vzz_1e21_V_per_m2": 1.1, "asymmetry": 0.05, "isotope": "53Cr", "quadrupole_coupling_size_MHz": 3.98, "highest_NQR_line_MHz": 1.99}, "Ge": {"Vzz_1e21_V_per_m2": 3.58, "asymmetry": 0.31, "isotope": "73Ge", "quadrupole_coupling_size_MHz": 17.0, "highest_NQR_line_MHz": 2.8}, "O1": {"Vzz_1e21_V_per_m2": 5.4, "asymmetry": 0.9, "isotope": "17O", "quadrupole_coupling_size_MHz": 3.34, "highest_NQR_line_MHz": 0.899}, "O2": {"Vzz_1e21_V_per_m2": -3.53, "asymmetry": 0.97, "isotope": "17O", "quadrupole_coupling_size_MHz": 2.18, "highest_NQR_line_MHz": 0.58}, "O3": {"Vzz_1e21_V_per_m2": 10.2, "asymmetry": 0.71, "isotope": "17O", "quadrupole_coupling_size_MHz": 6.34, "highest_NQR_line_MHz": 1.76}, "O4": {"Vzz_1e21_V_per_m2": 8.62, "asymmetry": 0.28, "isotope": "17O", "quadrupole_coupling_size_MHz": 5.33, "highest_NQR_line_MHz": 1.58}}}, "ground_state": {"method": "r²SCAN+U", "program": "dft", "energy_above_hull_meV_per_atom": 0, "magnetic_order": "antiferromagnetic"}, "notes_on_the_results": {"notes": ["Where the asymmetry is near 1, Vzz's sign and axis say little.", "The remaining notes are on the crystal's structure and ground state.", "In rougher runs, whose k-points may differ, another magnetic order lies only 2.0 meV per Cr above the one that is given, and has a gap in r²SCAN+U that is about 0.4 eV wider."]}, "run_times": {"this_property": ["r²SCAN+U single point with electric field gradients (64 atoms, 64 k-points, spin-polarised): 77 s on 16 vCPUs (AMD EPYC)."]}}